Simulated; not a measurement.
{"formula": "Cs2Pt3US6", "space_group": "Fmmm", "property": "electronic permittivity and Born charges", "method": {"name": "HSE06 perturbation theory, with the ions held, on the structure from r²SCAN+rVV10, in its magnetic order", "program": "dft", "known_error": "In our tests of HSE06 on 15 magnetic insulators, beside four in which it gave no value or didn't finish, the electronic permittivity was typically 6% from the measured one, and no crystal's mean error was much over 10%, except in two compounds of Eu, whose values were 20 and 51% too high."}, "notes": ["The structure's stability wasn't tested in HSE06.", "The values leave out spin–orbit coupling.", "The remaining notes are on the crystal's structure and ground state.", "A partly filled 5f shell has several states in r²SCAN, and a calculation can end in one that is up to 0.1 eV per atom above the lowest, with another gap and another ranking of the magnetic orders.", "The ground state's moments on uranium are the spins alone, without the orbital moments that spin–orbit coupling brings. The real moments on uranium, and their order, may be quite different, or they may vanish.", "r²SCAN puts the filled 5f levels of uranium too high and the empty ones too low, so the real gap may be much wider than r²SCAN's.", "r²SCAN+rVV10 can choose the wrong magnetic order, or give one to a crystal that really has none."], "caution": "Some of these results are doubtful; see the notes after them.", "structure": {"cell": {"a": 9.792, "b": 14.949, "c": 17.028}, "sites": [["Cs", "8f", 0.25, 0.25, 0.25], ["Cs", "8h", 0, 0.1965, 0], ["Pt", "8g", 0.3287, 0, 0], ["Pt", "16n", 0.1641, 0, 0.1604], ["U", "8i", 0, 0, 0.3327], ["S", "16m", 0, 0.1058, 0.1996], ["S", "32p", 0.1927, 0.1073, 0.4002]], "relaxed_in": "r²SCAN+rVV10", "starting_structure": "a measured one from the Crystallography Open Database"}, "values": {"electronic_permittivity": null, "refractive_index": null, "principal_refractive_indices": null, "birefringence": null, "reflectance_below_the_gap": null, "electronic_polarisability_Å3_per_formula_unit": null, "electronic_permittivity_tensor": null, "born_charges_e": null}, "ground_state": {"method": "r²SCAN+rVV10", "program": "dft", "energy_above_hull_meV_per_atom": 0, "magnetic_order": "ferromagnetic", "kind_of_order_is_decided_in_this_method": false}, "notes_on_the_results": {"notes": ["The numbers that follow are only as calculated, and are too unsure to count as results. The response to a field didn't converge with the k-points of our usual mesh, and a run on a finer one gave no result.", "Electronic permittivity ε∞, with the ions held: 6.75 along a, 4.13 along b and 6.67 along c, with a mean of 5.85. Well below the gap and above the vibrations, the mean gives a refractive index of 2.419, and the birefringence is 0.566.", "Born charges in e, as means over directions, with their range over an element's sites: Cs +1.52 to +1.54, Pt −0.17 to −0.12, U +4.86, S −1.26 to −1.24.", "Where the gap without exact exchange is narrow or closed, as it is here, HSE06's electronic permittivity can be far off.", "The remaining notes are on the crystal's structure and ground state.", "The magnetic order is undecided, since the lowest states are too close to rank with confidence.", "The gap depends on the order: in r²SCAN+rVV10 and on the same k-points, another state, with opposed spins and no net moment, has a gap that is 0.18 eV wider."]}, "run_times": {"this_property": ["HSE06 single point (24 atoms, 16 k-points, spin-polarised): 7.5 min on 16 vCPUs (AMD EPYC).", "HSE06 DFPT permittivity and Born charges with their ground state (24 atoms, 16 k-points, spin-polarised): 95 min on 32 vCPUs (AMD EPYC).", "PBEsol+U single point, 4 runs (24 atoms, 16 k-points, spin-polarised): from 70 s (light settings) to 3.1 min on 4 vCPUs (Intel Xeon), summing to 8.0 min.", "PBEsol+U single point (24 atoms, 72 k-points, spin-polarised): 53 s on 16 vCPUs (Intel Xeon).", "PBEsol+U search for the lowest filling of the orbitals, 2 runs (24 atoms, 4 k-points, spin-polarised, light settings): 37 s to 4.9 min each on 4 vCPUs (Intel Xeon).", "PBEsol+U single point with band energies, 3 runs (24 atoms, 72 k-points, spin-polarised): from 42 s (bands at 51 k-points) to 55 s (bands at 50 k-points) on 16 vCPUs (AMD EPYC), summing to 2.4 min.", "PBEsol+U DFPT permittivity and Born charges with their ground state (24 atoms, 16 k-points, spin-polarised): 14 min on 16 vCPUs (Intel Xeon).", "PBEsol+U DFPT permittivity and Born charges with their ground state (24 atoms, 45 k-points, 192-point k-mesh for the field's response in a reduced basis, spin-polarised): 16 min on 32 vCPUs (Intel Xeon).", "HSE06 DFPT permittivity and Born charges with their ground state, unfinished (24 atoms, 63 k-points, spin-polarised): 10 h on 32 vCPUs (Intel Xeon).", "Together these used 387 vCPU-hours."]}}